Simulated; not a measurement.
{"formula": "Ba3In4O9", "space_group": "R32", "property": "Seebeck coefficient against doping and temperature", "of": {"carriers": "holes"}, "method": {"name": "Boltzmann equation at a constant relaxation time, on HSE06's bands with spin–orbit coupling, as our own script fitted them to its levels and r²SCAN's", "program": "The DFT code and BoltzTraP2 26.3.1", "known_error": "In our only tests with gaps over 1 eV in r²SCAN, on three oxides and TiCoSb, whose gaps reach 2.2 eV, it fell short of all 14 measured coefficients, typically by a third. Our checks add no k-points between the lines that a note describes, so a value can occasionally be off by several times what they show, above all where many bands cross near an edge, as in a supercell."}, "notes": ["Each mass is that of one parabolic band with as many holes and the same conductivity or Seebeck coefficient.", "The values without an axis are for grains of all orientations side by side.", "While one sign of carrier conducts, the coefficient depends on how the relaxation time changes with energy, and not on its length. The second set of values has scattering in proportion to the density of states, which in doped crystals missed measurements by more, nearly always falling short, and sometimes had the wrong sign.", "Doping only moves the Fermi level in the static crystal's bands, which is crude at 10²¹ per cm³. Phonon drag and polarons are left out, and whether the crystal can be so doped or so heated isn't calculated.", "The remaining notes are on the crystal's structure and ground state.", "The gap of an oxide of Zn, Cd, In or tetravalent Sn in r²SCAN is often half the real one."], "caution": "Some of these results are doubtful; see the notes after them.", "values": {"net_doping_per_cm3": [1e+18, 1e+19, 1e+20, 1e+21], "seebeck_coefficient_microvolt_per_K": {"300 K": [766, 567, 368, 168], "600 K": [808, 609, 410, 210], "900 K": [838, 639, 441, 242]}, "seebeck_coefficient_with_scattering_by_density_of_states_microvolt_per_K": {"300 K": [768, 570, 373, 186], "600 K": [825, 626, 428, 228], "900 K": [843, 645, 446, 245]}, "seebeck_coefficient_by_axis_microvolt_per_K": {"a": {"300 K": [772, 573, 374, 173], "600 K": [807, 608, 410, 208], "900 K": [830, 632, 433, 233]}, "c": {"300 K": [719, 521, 322, 120], "600 K": [813, 615, 418, 231], "900 K": [898, 699, 502, 312]}}, "conductivity_over_relaxation_time_1e18_per_ohm_m_s": {"300 K": [0.011, 0.11, 1.1, 10], "600 K": [0.0082, 0.082, 0.81, 7.7], "900 K": [0.0068, 0.068, 0.67, 6.5]}, "conductivity_over_relaxation_time_by_axis_1e18_per_ohm_m_s": {"a": {"300 K": [0.015, 0.15, 1.5, 14], "600 K": [0.011, 0.11, 1.1, 10], "900 K": [0.0091, 0.091, 0.9, 8.6]}, "c": {"300 K": [0.0038, 0.037, 0.37, 2.8], "600 K": [0.0022, 0.022, 0.22, 2.0], "900 K": [0.0022, 0.022, 0.22, 2.1]}}, "fermi_level_below_the_valence_band_top_eV": {"300 K": [-0.18, -0.12, -0.06, 0.01], "600 K": [-0.4, -0.28, -0.16, -0.03], "900 K": [-0.63, -0.45, -0.27, -0.08]}, "conductivity_mass_in_electron_masses": {"300 K": [2.6, 2.6, 2.6, 2.8], "600 K": [3.4, 3.4, 3.5, 3.7], "900 K": [4.2, 4.2, 4.2, 4.4]}, "seebeck_mass_in_electron_masses": {"300 K": [8.2, 8.2, 8.1, 7.2], "600 K": [5.7, 5.7, 5.6, 5.2], "900 K": [4.8, 4.8, 4.8, 4.6]}, "highest_power_factor_over_relaxation_time_1e10_W_per_m_K2_s": {"300 K": 29, "600 K": 34, "900 K": 38}, "doping_at_that_power_factor_per_cm3": {"300 K": 8e+20, "600 K": 1e+21, "900 K": 1e+21}, "seebeck_coefficient_at_that_power_factor_microvolt_per_K": {"300 K": 192, "600 K": 210, "900 K": 242}, "gap_of_these_bands_eV": 3.07}, "structure": {"cell": {"a": 5.91, "c": 24.476}, "sites": [["Ba", "3a", 0, 0, 0], ["Ba", "6c", 0, 0, 0.4196], ["In", "6c", 0, 0, 0.1593], ["In", "6c", 0, 0, 0.2822], ["O", "9d", 0.4595, 0, 0], ["O", "18f", 0.0129, 0.5396, 0.4434]], "relaxed_in": "r²SCAN", "starting_structure": "a calculated one, made by putting other elements into a structure from the Materials Project or the Crystallography Open Database and relaxing it with the learned potential PET-OMat"}, "ground_state": {"method": "r²SCAN", "program": "dft", "energy_above_hull_meV_per_atom": 18, "magnetic_order": "none"}, "notes_on_the_results": {"notes": ["The bands are r²SCAN's, corrected by a fit to HSE06's own levels at 35 k-points. Near the edges the fit misses a point that is left out of it by about 4 meV, on average.", "The bands have a gap of 3.07 eV, against a gap of 2.26 eV in r²SCAN with spin–orbit coupling.", "Within 0.3 eV of their top, the valence bands have maxima at Γ (one valley, shared by 2 bands), at the zone-boundary point k = (0, 0, 1.5) (one valley, with one spin, 0.03 eV lower), at the zone-boundary point k = (0, 0, 1.5) (one valley, 0.07 eV lower), at Γ (one valley, 0.19 eV lower) and further off at other points. Here k is in the reciprocal axes of the conventional cell. Valleys with a barrier of under 15 meV between them count as one. Where the coupling parts the spins, a valley that is named for a point may lie beside it. Where two bands cross, the interpolation can make the crossing look like a valley.", "The sums count the calculated bands' states within 1.2 eV of the band edges, with BoltzTraP2's limit on the Fermi function's argument (fd._FD_XMAX) set to 60. For the second set, our script finds the mean squared velocity at each energy in bins of 0.005 meV, on up to eight randomly shifted k-meshes.", "BoltzTraP2 interpolated the bands from 385 k-points that symmetry leaves distinct, and misses further points near the edges by about 1 meV. The crystal's lattice planes lie up to 8.2 Å apart, so each k-point near a band edge was put on a line of 16 across the zone, at right angles to those planes. As a check, the sums were repeated with lines of half as many, and with a Fourier series that is smoother from one line to the next, each time with other random shifts. That changes the given tables of Seebeck coefficients and conductivities by 2% or less, with a coefficient's size taken as at least 86 μV/K and at most 500.", "The highest power factor is sought among the dopings of 10¹⁷ to 10²¹ per cm³ that give the coefficient the carriers' own sign, and leave the Fermi level within 0.5 eV of the gap. At 600 and 900 K it is still rising at one of those limits."]}, "run_times": {"this_property": ["r²SCAN+SOC single point with band energies, 9 runs (16 atoms, 49 k-points): from 18 s (bands at 5 k-points) to 2.2 min (bands at 79 k-points) on 16 vCPUs, summing to 10 min.", "Gaussian-process model of a hybrid's correction to the bands, 3 runs: 2 s each on 4 vCPUs (AMD EPYC), summing to 6 s.", "HSE06+SOC single point with band energies, 3 runs (16 atoms, 25 k-points, light settings): from 4.8 min (bands at 12 k-points) to 8.5 min (bands at 9 k-points) on 16 vCPUs (AMD EPYC), summing to 18 min.", "BoltzTraP2, band interpolation and Boltzmann transport, 3 runs (16 atoms, 28 bands): from 35 s (237 irreducible k-points) to 42 s (385 irreducible k-points) on 4 vCPUs (AMD EPYC), summing to 1.9 min.", "BoltzTraP2, band interpolation and search for valleys (16 atoms, 28 bands, 155 irreducible k-points): 4 s on 4 vCPUs (AMD EPYC).", "Together these used 7.7 vCPU-hours."]}}